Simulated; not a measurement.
{"formula": "Zn2Te3O8", "space_group": "C2/c", "property": "band gap", "method": {"name": "HSE06, without phonons or spin–orbit coupling, but for the values that name the coupling", "program": "dft"}, "notes": ["The change that spin–orbit coupling makes to the gap is from HSE06 made self-consistent with it.", "Coordinates of k are in the reciprocal axes of the conventional cell."], "structure": {"cell": {"a": 12.696, "b": 5.192, "c": 11.833, "beta": 99.71}, "sites": [["Zn", "8f", 0.2275, 0.2197, 0.3427], ["Te", "4e", 0, 0.8664, 0.25], ["Te", "8f", 0.1368, 0.2035, 0.0534], ["O", "8f", 0.0815, 0.0908, 0.3545], ["O", "8f", 0.1133, 0.1037, 0.6411], ["O", "8f", 0.1971, 0.388, 0.1863], ["O", "8f", 0.2355, 0.5179, 0.4624]], "relaxed_in": "r²SCAN", "starting_structure": "a measured one from the Crystallography Open Database"}, "values": {"band_gap_eV": 4.75, "gap_type": "direct", "valence_top_at": "zone-boundary point k = (0.5, 0.5, −0.5)", "conduction_bottom_at": "zone-boundary point k = (0.5, 0.5, −0.5)", "least_direct_gap_eV": 4.75, "band_gap_with_spin_orbit_eV": 4.72, "least_direct_gap_with_spin_orbit_eV": 4.72}, "measured": ["Measured: band gap 3.75 eV (single crystal, optical absorption)."], "ground_state": {"method": "r²SCAN", "program": "dft", "energy_above_hull_meV_per_atom": 0, "band_gap_eV": 3.89, "band_gap_with_spin_orbit_eV": 3.86, "magnetic_order": "none"}, "notes_on_the_results": {"notes": ["The conduction bands are as low at a point near k = (0.67, 0.39, −0.39), to within 0.01 eV."], "on_the_method": {"known_error": "In our tests on crystals other than halides to which it gave 4 to 6 eV, HSE06 missed 14 measured band gaps by 0.4 eV on average, nearly always too narrow, and 28 edges of absorption by as much, either way."}}, "run_times": {"this_property": ["HSE06 single point with band energies, 2 runs (26 atoms): 26 s (16 k-points, bands at 4 k-points) and 34 s (15 k-points, bands at 3 k-points) on 16 vCPUs (AMD EPYC).", "HSE06+SOC single point with band energies (26 atoms, 15 k-points, bands at 3 k-points): 2.2 min on 32 vCPUs (AMD EPYC).", "Together these used 85 vCPU-minutes."]}}